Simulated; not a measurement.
{"formula": "NbPt3", "space_group": "Pmmn", "property": "surface energy and work function", "of": {"face": "(0 1 0)", "terminations": ["NbPt, with 2 Pt at 1.39 Å beneath it as cut", "2 Pt, with NbPt at 1.39 Å beneath it as cut"]}, "method": {"name": "r²SCAN on a slab", "program": "dft", "known_error": "In our r²SCAN tests, work functions were 0.2 eV too low on average and up to 0.7 (37 faces of 16 crystals), and five elements' mean surface energies within 21% of measurement; compounds' are untested."}, "notes": ["The surface stress is rough: in our test on one face of a metal, it went from 0.8 to 1.9 N/m with the mesh and the thickness.", "The cut breaks 26.7 Nb–Pt (2.78 to 2.85 Å) and 26.7 Pt–Pt (2.78 to 2.84 Å) bonds per nm², for the two new faces together.", "The slab's two sides differ, so its energy and stress are their means, and any pair of numbers is in the order of the terminations.", "The slab is bare and stoichiometric. A learned potential (PET-OMat) chose its cut and starting positions, from which r²SCAN relaxed it, with its middle held. A reconstruction may have been missed, and no other thickness was tried.", "The values leave out spin–orbit coupling."], "values": {"mean_surface_energy_J_per_m2": 2.45, "work_function_eV": [4.13, 5.1], "mean_tensile_surface_stress_averaged_over_directions_N_per_m": 1.9, "outer_atoms_move_out_from_slab_middle_A": [{"Nb": -0.22, "Pt": 0.02}, {"Pt": -0.13}]}, "structure": {"origin_choice": 2, "cell": {"a": 4.59, "b": 5.565, "c": 4.899}, "sites": [["Nb", "2a", 0.25, 0.25, 0.1581], ["Pt", "2b", 0.25, 0.75, 0.1591], ["Pt", "4e", 0.25, 0.5001, 0.665]], "relaxed_in": "r²SCAN", "starting_structure": "a calculated one from the Materials Project", "slab": {"atoms": 24, "thickness_A": 16.7, "surface_cell": {"a": 4.59, "b": 4.9, "gamma": 90.0}}}, "ground_state": {"method": "r²SCAN", "program": "dft", "energy_above_hull_meV_per_atom": 0, "magnetic_order": "none"}, "notes_on_the_results": {"notes": ["Another cut of this face gives 2.32 J/m²."]}, "run_times": {"this_property": ["The learned potential PET-OMat, screening and relaxations of candidate slabs, 3 runs (at most 112 atoms): from 17 s (1 face) to 77 s (12 faces) on 16 vCPUs, summing to 2.0 min.", "r²SCAN relaxation in a fixed cell, 4 runs (cell with vacuum): from 99 s (24 atoms, 56 k-points, 4 steps) to 12 min (48 atoms, 32 k-points, 6 steps) on 16 vCPUs, summing to 22 min.", "r²SCAN single point, 8 runs: from 14 s (8 atoms, 1,680 k-points) to 3.5 min (48 atoms, 72 k-points, cell with vacuum) on 16 vCPUs, summing to 7.8 min.", "Together these used 8.5 vCPU-hours.", "These runs were for 4 cuts of its faces together."]}}